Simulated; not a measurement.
{"formula": "Y4GaSnO", "space_group": "Cmcm", "property": "magnetic ground state among collinear orders", "method": {"name": "r²SCAN", "program": "dft", "known_error": "On metals with no moment on V to Ni or in an f shell in our tests, it told rightly whether a magnet has a net moment or is an antiferromagnet in 4 of 7, gave moments to 7 of 18 that have no magnetic order, and made weak magnets' moments several times too large. Its competing phases and elements may have used any of our builds. Put on one zero, their energies agreed within 0.13 meV per atom in nine of ten, but about one magnetic run in fifty ended in another state."}, "notes": ["The moments are spins alone, and a site's is that within a sphere whose radius is about 0.4 of its atom's shortest bond.", "A label such as Y1 counts that element's sites, in the structure's order.", "The values with spin–orbit coupling rest on a further run, with no atom moved and the spins started along c. All the others leave it out.", "The polarisation is averaged over about 0.1 eV."], "caution": "Some of these results are doubtful; see the notes after them.", "values": {"magnetic_order": "ferromagnetic", "kind_of_order_is_decided_in_this_method": true, "net_moment_μB_per_formula_unit": 0.7, "magnetisation_T": 0.048, "site_moments_μB": {"Y1": 0.12, "Y2": 0.06, "Y3": 0.03, "Ga": -0.04}, "spin_polarisation_at_fermi_level_percent": 68, "with_spin_orbit": {"net_spin_moment_μB_per_formula_unit": 0.74}, "without_it_on_the_same_k_points": {"net_spin_moment_μB_per_formula_unit": 0.74}, "list_of_orders": [{"order": "parallel spins", "energy_meV_per_magnetic_atom": 0}, {"order": "no moments", "energy_meV_per_magnetic_atom": 13.4}]}, "structure": {"cell": {"a": 6.389, "b": 16.525, "c": 6.402}, "sites": [["Y", "4c", 0, 0.064, 0.25], ["Y", "4c", 0, 0.4183, 0.25], ["Y", "8d", 0.25, 0.25, 0], ["Ga", "4c", 0, 0.8822, 0.25], ["Sn", "4c", 0, 0.6099, 0.25], ["O", "4c", 0, 0.2704, 0.25]], "relaxed_in": "r²SCAN", "starting_structure": "a calculated one from the Alexandria database"}, "ground_state": {"method": "r²SCAN", "program": "dft", "energy_above_hull_meV_per_atom": 94}, "notes_on_the_results": {"notes": ["By their coarse meshes of k-points, the list's energies can be several meV off.", "DFT often gives a metal weak moments that the real one lacks, so this one's may not be real.", "This is the lowest state found from seven collinear starts. The list's distances and energies, per magnetic atom, are from rougher runs with fewer k-points, on the structure relaxed from parallel spins. With the two compared states relaxed and with the full k-points, the best other state lies 13.0 meV per magnetic atom higher. Most of the moment lies outside the spheres of the atoms that count as magnetic, so these energies aren't couplings between those atoms' spins. The atoms that count as magnetic here are 1/4 of the Y."]}}